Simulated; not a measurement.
{"formula": "Ca2SiO4", "space_group": "Pnma", "property": "point defect", "of": {"defect": "Ca vacancy", "site": ["Ca", "4a", 0, 0, 0]}, "method": {"name": "r²SCAN supercell at one k-point, searched from several starting structures in PBEsol, corrected for its size, and set against HSE06's band edges, with the energies of the states that are stable or nearly so from a larger supercell of 280 atoms", "program": "VASP 6.6.1, with our DFT code for the band edges and the permittivity, and pydefect 0.10.1 for the correction", "known_error": "This sort of defect wasn't checked systematically, but donors' levels deeper than 0.1 eV were 0.4 eV from measured ones on average, and anion vacancies' 0.6 eV, and localised holes were up to 0.8 eV too deep; formation energies were 0.5 eV off for Schottky and Frenkel pairs, nearly all in halides, and a like calculation of neutral oxygen vacancies was 0.8 eV off; those tests had no larger supercell."}, "notes": ["At a charge of 0 or above, the vacancy's holes can bond the anions around it in many ways. So further starting structures brought those anions together, or moved one towards the empty site. The most promising new structures, if any, were also relaxed in r²SCAN, and count where it finds them clearly lower. A still lower one isn't ruled out.", "The remaining notes are on the crystal's structure and ground state.", "The gap in r²SCAN is typically 20 to 30% too narrow, by our tests."], "caution": "Some of these results are doubtful; see the notes after them.", "values": {"host_band_gap_eV": 5.93, "stable_charges": [0, -1, -2], "further_charges_may_be_stable": true, "transition_levels": [{"charges": "0/-1", "above_valence_band_eV": null, "below_conduction_band_eV": null}, {"charges": "-1/-2", "above_valence_band_eV": 2.4, "below_conduction_band_eV": 3.52, "kind": "hole localised at the defect"}], "formation_energy_with_fermi_level_at_valence_band_top_eV": {"0": null, "-1": 4.91, "-2": 7.31}, "formation_energy_with_fermi_level_in_mid_gap_eV": 1.39, "growth_for_these_energies": {"favours_the_defect": "most", "chemical_potentials_from_elements_at_0_K_eV": {"Ca": -5.78}, "in_equilibrium_with": ["O₂ gas at 1000 K and 1 bar", "solid Ca₈Si₅O₁₈ from the Materials Project"]}, "opposite_growth": {"chemical_potentials_from_elements_at_0_K_eV": {"Ca": -1.24}, "in_equilibrium_with": ["solid CaO from the Materials Project", "solid CaSi₂ from the Materials Project"], "adds_to_formation_energy_eV": 4.54}, "unpaired_electrons": {"0": 2, "-1": 1, "-2": 0}, "capture_of_a_carrier": {"charge_before": -1, "captures": "electron", "zero_phonon_line_eV": 3.53, "relaxation_energy_eV": 1.16, "mean_phonon_energy_meV": 70, "huang_rhys_factor": 16.6, "classical_barrier_to_nonradiative_capture_eV": 1.2, "emission_peak_if_radiative_eV": 2.36, "emission_width_at_300_K_eV": 0.72}}, "structure": {"cell": {"a": 11.206, "b": 6.748, "c": 5.075}, "sites": [["Ca", "4a", 0, 0, 0], ["Ca", "4c", 0.2193, 0.25, 0.4903], ["Si", "4c", 0.4036, 0.25, 0.9272], ["O", "4c", 0.0391, 0.25, 0.7028], ["O", "4c", 0.4073, 0.25, 0.2475], ["O", "8d", 0.1623, 0.5555, 0.297]], "relaxed_in": "r²SCAN", "starting_structure": "a measured one from the Crystallography Open Database"}, "ground_state": {"method": "r²SCAN", "program": "our DFT code", "energy_above_hull_meV_per_atom": 0, "magnetic_order": "none"}, "notes_on_the_results": {"notes": ["Charges from +2 to −2 were calculated, in a supercell of 112 atoms whose images lie 12.2 Å apart. There, at one mean-value k-point, away from Γ, VASP relaxed 90 defect structures with PBEsol, and then, with r²SCAN, the best at each charge that the defect held. A relaxation stops, often at its first step in the second functional, once it is predicted to gain under 4 meV more in the first or 8 meV in the second, and that gain is counted. One that runs out of steps may have up to 50 meV left. The size correction (after Kumagai and Oba) uses a static permittivity of 7.2 to 8.1 by axis. Each of two sites of Ca had its own search through the charges. The numbers here are for the site Ca1, on which the defect costs least in r²SCAN, to within 0.1 eV, in mid-gap.", "Aligned by the mean electrostatic potential, HSE06's valence-band top lies 0.79 eV below r²SCAN's, and its conduction-band bottom 0.34 eV above r²SCAN's, whose gap is 4.80 eV with the supercell's settings. Unless it is said below, a deep level stays put while those edges move, so its depth changes by that edge's shift.", "With r²SCAN, VASP also relaxed the states that are stable or nearly so in a larger supercell, of 280 atoms whose images lie 16.6 Å apart, and corrected them likewise. That changed their energies by −0.03 eV at 0, −0.01 eV at −1 with the hole trapped, −0.03 eV at −1 with the hole trapped in another way and −0.05 eV at −2. The results include those changes, while the structures, the relaxation that follows a capture and any other state's energy are the first cell's. Counting from the valence-band top, the first cell alone gave (0/−1) unsettled at 0.72 eV; (−1/−2) at 2.45 eV.", "At the level (−1/−2) the hole is localised on a single O (one with 2 Ca and 1 Si neighbours). Its energy is taken from the orbital that it empties, in the distorted cell with that orbital filled, since r²SCAN would spread it out, and moves with the valence-band top from r²SCAN to HSE06.", "At a charge of −2, its 6 nearest O (at first 2.30 to 2.39 Å away) move by up to 0.3 Å outwards. At a charge of 0, with two unpaired electrons and 68% of the atoms' spin on four O, its 6 nearest O (at first 2.30 to 2.39 Å away) move by up to 0.2 Å outwards. At a charge of −1 the defect has the localised hole. 71% of its orbital is on one O, with 18% on another O nearby. The first O's bond to Si, of 1.62 Å, lengthens by 0.05 Å, and its 2 bonds to Ca, of 2.26 to 2.33 Å, lengthen by between 0.15 and 0.19 Å. The O moves 0.22 Å out of the plane of those three.", "At a charge of −1 the defect can capture an electron from the conduction-band bottom, which frees 3.53 eV. The atoms then move, by 1.9 amu^½ Å in mass-weighted distance, and give 1.16 eV to phonons, so the emission peaks at 2.36 eV. Of that relaxation, 0.35 eV is the correction for the cell's size, mostly for the ions' polarisation beyond it. The motion and its forces are only those within the cell. By the forces that set off that motion, the phonons' mean energy is 70 meV, and so the Huang–Rhys factor is 17. That makes the band 0.67 eV wide at half its height in the cold, and 0.72 eV at 300 K. The two states' parabolas cross 1.2 eV up, which is the classical barrier to capture without light. Any error in HSE06's gap passes into these energies. Stiff modes rule the phonons' mean energy, so the Huang–Rhys factor is a lower bound. In our tests in GaN, this method's emission peaks were 0.15 to 0.9 eV too low.", "The levels on the other site are only for information, and are from r²SCAN's energies in the first supercell, counted from HSE06's valence-band top. On Ca2 it costs 1.19 eV more in mid-gap, and has (+3/+2) at 0.50 eV; (+2/−1) unsettled at 0.58 eV; (−1/−2) at 2.44 eV. Another site is within 0.1 eV of the cheapest somewhere in the gap, and its donor and deepest levels may differ from the reported site's by over 0.25 eV, so the real crystal may have both sites' levels. So a lower state on another site may have been missed.", "At a charge of 0 the second hole comes out 1.67 eV less deep than the first, but from plain r²SCAN, which tends to spread such carriers. So that charge may well lie lower, and its energy and levels aren't settled. By this method a hole also traps itself in the perfect crystal, by 0.75 eV, so no more than the rest of its depth binds it to the defect.", "These numbers aren't settled, and are only for information. With the Fermi level at the valence-band top, the formation energy came out at 4.17 eV at a charge of 0. Counted from the valence-band top, the runs put the level (0/−1) at 0.74 eV.", "O₂ is taken as no richer than at 1000 K and 1 bar, and all else is at 0 K. With the Fermi level less than 2.27 eV below the conduction-band bottom its energy is below zero, so it would form until it had pushed the Fermi level back.", "Each charge's spin was chosen at a k-point that splits degenerate levels, and in PBEsol unless another came close there, so a higher one may be the true one. An element's sites are numbered in the order in which the structure lists them. HSE06 often makes so wide a gap too narrow, by a few tenths of an eV or, in the widest, by over 2 eV, so levels may lie further from one edge or both than is given, and one just inside the true gap may be missed. The edges' error also passes into the formation energies of charged states, and of those with a shallow or localised carrier."]}, "run_times": {"this_property": ["Our DFT code, r²SCAN single point (28 atoms, 24 k-points): 14 s on 4 vCPUs (AMD EPYC).", "Our DFT code, HSE06 single point with band energies (28 atoms, 18 k-points, bands at 8 k-points): 2.5 min on 16 vCPUs (AMD EPYC).", "Our DFT code, r²SCAN single point with band energies (28 atoms, 64 k-points, bands at 4 k-points): 24 s on 4 vCPUs (AMD EPYC).", "Our DFT code, r²SCAN DFPT Γ-point phonons, permittivity and Born charges with their ground state (28 atoms, 24 k-points, further k-points of its own for the field's response): 63 s on 16 vCPUs (AMD EPYC).", "pydefect, finite-size charge corrections, 102 runs: 2 to 7 s each on 4 vCPUs, summing to 4.9 min.", "Its runs, timed or not, include those on the perfect crystal, and any on an element, but not those behind its hull of competing phases."]}}